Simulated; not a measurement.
{"formula": "La3RhPd2Sn3", "space_group": "P-62m", "property": "barrier to an atom's migration", "of": {"atom": "La", "mechanism": "interstitial", "path": "the easiest"}, "method": {"name": "a search for hops in the learned potential PET-MAD, which gave no path to be calculated in r²SCAN", "program": "UPET 0.3.1 and ASE 3.30", "known_error": "For self-interstitials in our tests, plain r²SCAN was within 0.06 eV of the measured barrier in four pure metals, and 0.8 eV above it in platinum."}, "notes": ["The search ran in the learned potential PET-MAD, in a supercell of 54 atoms that repeats every 11.4 Å, with the crystal's lattice held. The interstitial and its saddles were then relaxed again in a cell of 324 atoms (18.4 Å), whose energies are given.", "Within one search, any second potential only recalculates the energies, with no atom moved, and its figures aren't given here.", "The values leave out spin–orbit coupling."], "values": {"barrier_eV": null}, "structure": {"cell": {"a": 7.663, "c": 4.194}, "sites": [["La", "3f", 0.413, 0, 0], ["Rh", "1a", 0, 0, 0], ["Pd", "2d", "1/3", "2/3", 0.5], ["Sn", "3g", 0.7567, 0, 0.5]], "relaxed_in": "r²SCAN", "starting_structure": "a calculated one from the Open Quantum Materials Database"}, "ground_state": {"method": "r²SCAN", "program": "dft", "energy_above_hull_meV_per_atom": 0, "magnetic_order": "none"}, "notes_on_the_results": {"notes": ["No barrier is given, since in the learned potential PET-MAD the extra La takes a site of Rh and pushes that atom out, which would then move on in its place.", "The interstitial can rest in several forms. The lowest turned up only along one of the paths, and is at (0.00, 0.00, 0.00), with 1 Rh at 2.77 Å, 6 Sn at 3.07 to 3.28 Å and 3 La at 3.21 to 3.49 Å (1 atom of Rh has moved 2.7 Å). Form A, which is 1.11 eV higher, is at (0.22, 0.26, 0.30), with 1 Rh at 2.59 Å, 3 Sn at 2.91 to 3.33 Å, 2 Pd at 3.10 to 3.28 Å and 3 La at 3.12 to 3.33 Å (1 atom of Sn has moved 2.1 Å). Form B, which is 1.46 eV higher, is at (0.00, 0.00, 0.12), with 1 Rh at 2.39 Å, 3 Sn at 2.96 Å and 3 La at 3.23 Å (1 atom of Rh has moved 1.9 Å). Form C, which is 0.01 eV lower, is at (0.00, 0.16, 0.25), with 1 Rh at 2.53 Å, 1 La at 2.90 Å and 5 Sn at 2.95 to 3.36 Å (2 atoms of Sn have moved up to 1.1 Å). Form D, which is 1.75 eV higher, is a pair of La atoms 2.76 Å apart that share one La site. Those heights are against the first, which is the lowest in the cell of 54 atoms, but not in a larger one.", "Energies are counted from the interstitial's lowest form. The interstitial's lowest hops are one from form A to form A, of 2.51 Å along c, with its saddle at 1.55 eV; one from form A to form B, of 2.00 Å, at 1.81 eV; one from form C to form B, of 1.33 Å, at 1.83 eV; one from form A to form D, in which 2 atoms move together, by 2.10 and 1.40 Å, at 1.88 eV; one from form D to form D, in which the interstitial only turns in place, 2 atoms moving by 2.01 and 1.89 Å, at 1.93 eV. Of 40 candidate hops, 21 were followed to a saddle, and 3 of those proved to be several hops in a row.", "As the potential relaxes them, without DFT, the hops that it followed to a saddle cross the crystal in the ab plane at 1.93 eV, which fails a check and may be far off. That figure doesn't count as a value. As the potential relaxes it, a form of the interstitial has equivalent places 0.4 Å apart, which the search counts as one. No saddle was sought for the step between them, so if the path needs that step, the barrier may be higher. Halfway along, and roughly relaxed by the potential in the smaller cell, one hop whose saddle wasn't reached lies at 1.76 eV. The search broke down there, so that is no result. Its band had its highest image at 2.88 eV when given up, which is no result either. Every barrier, place, length and energy here, but the perfect crystal's, comes from structures that the learned potential relaxed and DFT didn't."]}, "run_times": {"this_property": ["The learned potential PET-MAD, relaxations and nudged elastic bands for an interstitial's hops, then single points of the smaller cell in PET-OMat (55 atoms, at least 21 paths, minima and saddles relaxed again with 325 atoms): 4.4 h on 16 vCPUs (AMD EPYC)."]}}